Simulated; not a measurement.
{"title": "Diffusion of Bi through TaB₂, by Ta vacancies", "series": ["Bi in conducting borides, oxides and phosphides, on a metal's site", "Guests in TaB₂, on the Ta site"], "method": "Plane-wave PAW DFT in our DFT code, in a neutral periodic cell of the ideal crystal, of fixed size, at 0 K, with no zero-point energy or spin–orbit coupling. The learned potential PET-OMat-S 1.0 proposed starting structures, and gives none of the values. r²SCAN relaxed them with quicker settings: a 2×2×2 k-mesh, a smearing of 0.2 eV, coarser grids, larger cores for a host's late metals, and plane waves that fade out around 390 eV. r²SCAN's energies are single points at those structures, on a 6×6×5 mesh (interpolated from a coarser one) with that cutoff at 390 eV and a search for lower electronic and magnetic states, and are extrapolated from a smearing of 0.1 eV to none. PBEsol, RPBE and optB86b-vdW gave single points on the coarse mesh, with spin only where r²SCAN has moments and with those structures stretched to each one's own lattice, and take r²SCAN's correction for the mesh. Tantalum has 13 valence electrons.", "search": "The potential found 7 forms and tried 43 paths between them. r²SCAN then made 8 relaxations, screened the saddles that could matter by single points, and made 5 climbing-image elastic bands, from bent starts. No saddle's vibrations were calculated. The search allows one vacancy, within 5.6 Å of the guest, and at most one host atom on a wrong site, so it leaves out clusters of vacancies. This is diffusion through the perfect lattice, while in a real film grain boundaries are often much faster.", "definitions": "The migration barrier is the highest saddle of the lowest path found on which the guest can travel without end, over the defect's lowest form. The pair has to travel as a whole, so the vacancy must also get round the guest, or leave it and come back. A binding energy is positive where the two attract. The activation energies are the highest saddle over the lone guest on its site, with and without the cost of making the vacancy, and hold at low temperature while few guests are paired. But where a vacancy costs less than the binding energy, most guests on these sites are paired in equilibrium, so the one with equilibrium vacancies counts from the pair, and equals the migration barrier. Clusters aren't allowed for. A guest that prefers another sort of site has to pay that difference too. A removed host atom joins its own pure element (body-centred cubic Ta; α-rhombohedral B), so energies for different sites aren't for one equilibrium. A relaxation volume is by how much the defect would swell the crystal at a fixed shape (which the bulk modulus also assumes), and directions are on the conventional cell's three axes.", "known_errors": "Against measurements, the main method's activation energies with equilibrium vacancies, taken at a pure element's chemical potential or midway between the two and not at these records' narrower limits, were 51% off on average (2.25 eV, and at worst 101% too high, for Mo in MoSi₂) for 10 cases in TiC, ZrC, NbC, NiAl, MoSi₂, TiSi₂, CoSi₂ and TiN, and 9 were too high. That misses our mark for the values. The other functionals erred alike. The cell's size and the search's limits explain a part. The rest, which wasn't tested, is probably that real samples are off stoichiometry, and diffuse by clusters of defects or along boundaries. So diffusion in a real film may be many decades faster. The barrier wasn't checked apart from the other terms. In tests, a final mesh 1.6 times as dense moved 9 barriers by 0.01 eV on average (0.4% of their size, and 0.03 eV at most), and 21 vacancies' formation energies by 0.03 eV on average (1.4% of their size, and 0.13 eV at most). Cells of twice the size moved 14 barriers by 0.09 eV on average (3.0% of their size, and 0.39 eV at most), and 12 vacancies' formation energies by 0.07 eV on average (2.3% of their size, and 0.29 eV at most). VASP in our DFT code's place moved 7 barriers by 0.01 eV on average (0.3% of their size, and 0.02 eV at most), and 4 vacancies' formation energies by 0.01 eV on average (0.3% of their size, and 0.02 eV at most). The search can miss a lower path or form. Of 53 routes that a test searched again, twice as hard and with other potentials, 4 ended with a saddle or a resting form over 0.1 eV lower, and 2 with one that much higher, by up to 23% of the barrier. Binding energies are less sure in proportion. The denser mesh moved 7 of them by 0.03 eV on average (9% of their size, and 0.06 eV at most), and the larger cells moved 10 by 0.04 eV (10%, and 0.14 eV at most).", "host": {"name": "TaB₂", "structure": "AlB₂ type", "space_group": "P6/mmm (191)", "r²SCAN lattice constants, Å": [3.09, 3.09, 3.304], "r²SCAN bulk modulus, GPa": 315, "supercell": "192 sites, at least 12.36 Å from their images", "formation energy, eV per atom": {"r²SCAN": -0.68, "PBEsol": -0.71, "RPBE": -0.63, "optB86b-vdW": -0.66}, "r²SCAN mean Bader charges, e": {"Ta": 1.53, "B": -0.76}}, "values": {"migration barrier, eV": {"r²SCAN": 5.86, "PBEsol": 6.16, "RPBE": 5.66, "optB86b-vdW": 5.8}, "vacancy's formation energy, eV": {"against pure Ta": {"r²SCAN": 0.17, "PBEsol": 0.76, "RPBE": 0.18, "optB86b-vdW": 0.42}}, "binding energy of the lowest pair, eV": {"r²SCAN": 0.41, "PBEsol": 0.34, "RPBE": 0.33, "optB86b-vdW": 0.34}, "activation energy at a fixed concentration of vacancies, eV": {"r²SCAN": 5.45, "PBEsol": 5.82, "RPBE": 5.33, "optB86b-vdW": 5.46}, "r²SCAN binding energy of a pair 5.35 Å apart, partly with the quicker settings, eV": 0.03, "the path's highest hop that moves the guest": {"in which": "the guest moves 2.37 Å", "its top over the lowest pair, eV": {"r²SCAN": 2.2, "PBEsol": 2.35, "RPBE": 2.26, "optB86b-vdW": 2.2}}, "directions": "That barrier is for travel within the (0 0 1) plane or any equivalent. A vacancy that goes further than 5.6 Å from the guest wasn't tried, and might open more directions at that barrier.", "migration barrier in all three dimensions (an upper bound), eV": {"r²SCAN": 7.53, "PBEsol": 7.9, "RPBE": 7.13, "optB86b-vdW": 7.44}, "agreement": "r²SCAN, PBEsol, RPBE and optB86b-vdW put the migration barrier from 5.66 to 6.16 eV, a spread of 9% of r²SCAN's value."}, "rates": {"about": "Each is log₁₀ of a rate in s⁻¹, as ν exp(−E/kT) with that functional's energy. ν is 4.1 THz, the frequency in a sine-shaped well of the limiting hop's r²SCAN height, length and mass. That leaves out the entropy and the number of equivalent hops, which can add two or more decades, and an error of 0.1 eV is 0.75 decades at 400 °C.", "one pair's passages over the highest saddle": {"100 °C": {"r²SCAN": -66.6, "PBEsol": -70.6, "RPBE": -63.8, "optB86b-vdW": -65.7}, "400 °C": {"r²SCAN": -31.3, "PBEsol": -33.5, "RPBE": -29.8, "optB86b-vdW": -30.8}, "800 °C": {"r²SCAN": -14.9, "PBEsol": -16.3, "RPBE": -14.0, "optB86b-vdW": -14.6}}}, "the lowest form, in r²SCAN": {"form": "The guest is on a site of Ta, 0.36 Å from its centre. Empty site: Ta (2.7 Å from the guest).", "guest's nearest atoms' distances, Å": {"B": [2.37, 2.37, 2.37, 2.37, 2.55, 2.55, 2.55, 2.55, 2.7, 2.7, 2.7, 2.7], "Ta": [2.98, 2.98]}, "guest's Bader charge, e": 1.04, "guest's Bader volume, Å³": 15.2, "guest's moment, μB": 0.0, "relaxation volume, Å³": 7.7, "atoms around the guest (x y z from it, Å)": "B 1.42 -0.61 -1.80; B 1.42 -0.61 1.80; B -0.18 -1.53 1.80; B -0.18 -1.53 -1.80; B 1.40 1.23 -1.75; B 1.40 1.23 1.75; B -1.76 -0.60 1.74; B -1.77 -0.60 -1.75; B -0.18 2.10 -1.68; B -0.18 2.10 1.68; B -1.73 1.20 1.68; B -1.73 1.20 -1.68; Ta 2.96 0.31 0.00; Ta -1.76 -2.41 0.00; Ta 1.38 3.00 0.00; Ta -3.29 0.30 0.00; Ta -0.19 0.32 -3.40; Ta -0.19 0.32 3.40; Ta -1.75 3.02 0.00"}, "the highest saddle, in r²SCAN": {"on a hop in which": "an atom of Ta moves 3.03 Å", "that atom's nearest atoms' distances, Å": {"B": [2.12, 2.12, 2.19, 2.19, 2.65, 2.67, 2.75], "Ta": [2.65]}, "guest's nearest atoms' distances, Å": {"B": [2.38, 2.38, 2.39, 2.39, 2.55, 2.55, 2.56, 2.56, 2.69, 2.69, 2.69, 2.69], "Ta": [2.99, 3.01]}, "guest's Bader charge, e": 1.09, "guest's Bader volume, Å³": 14.9, "guest's moment, μB": 0.01, "relaxation volume, Å³": 15.8, "atoms around the guest (x y z from it, Å)": "B -0.17 -1.54 1.81; B -0.17 -1.54 -1.81; B 1.45 -0.67 1.78; B 1.45 -0.67 -1.77; B -1.75 -0.61 1.75; B -1.75 -0.61 -1.75; B 1.41 1.21 -1.76; B 1.41 1.22 1.76; B -1.72 1.20 -1.68; B -1.72 1.20 1.68; B -0.16 2.09 -1.69; B -0.16 2.09 1.69; Ta -1.76 -2.42 0.00; Ta 2.97 0.49 0.01; Ta -3.28 0.30 0.00; Ta 1.37 3.04 0.00; Ta -0.18 0.31 -3.41; Ta -0.18 0.31 3.41; Ta -1.72 3.01 0.00"}, "path": {"about": "Energies here are r²SCAN's with the quicker settings, over form A, which is the lowest with the final ones. These hops can be repeated without end, and each round advances the guest by 1.55 Å along [1 0 0] on average.", "forms": {"A": {"energy, eV": 0.0, "form": "The guest is on a site of Ta, 0.36 Å from its centre. Empty site: Ta (2.7 Å from the guest)."}, "B": {"energy, eV": 0.38, "form": "The guest is on a site of Ta, 0.01 Å from its centre. Empty site: Ta (5.3 Å from the guest)."}}, "hops": [{"from": "A", "to": "B", "in which": "an atom of Ta moves 3.03 Å", "top, eV": 5.74}, {"from": "B", "to": "A", "in which": "an atom of Ta moves 3.03 Å", "top, eV": 5.74}, {"from": "A", "to": "A", "in which": "the guest moves 2.37 Å", "top, eV": 2.22}]}, "notes_on_the_results": {"doubts": ["In r²SCAN this ideal crystal would gain by forming vacancies at any chemical potentials, so a real one probably differs from it, and nothing is given for an equilibrium."]}, "run_times": ["r²SCAN relaxation of the perfect supercell, in our DFT code (192 atoms): 106 s on 16 vCPUs (AMD EPYC).", "r²SCAN single points at the full cutoff, on the fine mesh with a search for lower electronic states, and on the coarse mesh, in our DFT code, 2 runs (191 to 192 atoms): 726 to 793 s each on 16 vCPUs (AMD EPYC).", "single points in PBEsol, RPBE, optB86b-vdW, in our DFT code, 2 runs (191 to 192 atoms): 202 to 213 s each on 8 vCPUs (AMD EPYC).", "relaxations of a reference crystal or molecule in each functional, in our DFT code, 8 runs (1 to 36 atoms): 5 to 50 s each on 8 vCPUs (AMD EPYC, Intel Xeon 6975P-C).", "a search for forms and paths with the learned potential PET-OMat-S 1.0, which only proposes structures (191 atoms): 892 s on 8 vCPUs (Intel Xeon).", "a stretch of the search for the lowest path, which is many r²SCAN relaxations and elastic bands, in our DFT code (191 atoms): 136 s on one H100.", "r²SCAN single points at the full cutoff, on the fine mesh with a search for lower electronic states, and on the coarse mesh, in our DFT code, 6 runs (191 to 192 atoms): 32 to 56 s each on one H100.", "single points in PBEsol, RPBE, optB86b-vdW, in our DFT code, 2 runs (191 to 192 atoms): 10 to 72 s each on one H100.", "a search for single sites' forms with the learned potential PET-OMat-S 1.0, which only proposes structures, 2 runs (191 to 192 atoms): 132 to 785 s each on 4 vCPUs (AMD EPYC).", "r²SCAN relaxations of one site, in our DFT code, 2 runs (191 to 192 atoms): 107 to 178 s each on 8 vCPUs (AMD EPYC, AMD EPYC 9755)."]}